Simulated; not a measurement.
{"formula": "Rb5LiO2Te", "space_group": "P4/mmm", "property": "point defect", "of": {"defect": "F on Te's site"}, "method": {"name": "HSE06 supercell at one k-point, with the atoms held where r²SCAN+rVV10 left them after a search in PBEsol, and corrected for its size", "program": "VASP 6.6.1, with our DFT code for the band gap and the permittivities, and pydefect 0.10.1 for the correction"}, "notes": ["Charges from +1 to −1 were calculated, in a supercell of 54 atoms whose images lie 12.3 Å apart. There, at one mean-value k-point, away from Γ, VASP relaxed ten defect structures with PBEsol, and then, with r²SCAN+rVV10, the best at each charge that the defect held. A relaxation stops, often at its first step in the second functional, once it is predicted to gain under 4 meV more in the first or 8 meV in the second, and that gain is counted. One that runs out of steps may have up to 50 meV left. The size correction (after Kumagai and Oba) uses a static permittivity of 7.4 to 7.7 by axis.", "The remaining notes are on the crystal's structure and ground state.", "Without spin–orbit coupling, a narrow gap in r²SCAN+rVV10 of a compound of Sb, Te, Hg or Tl can be too wide as well as too narrow."], "caution": "Some of these results are doubtful; see the notes after them.", "structure": {"cell": {"a": 5.541, "c": 9.422}, "sites": [["Rb", "1a", 0, 0, 0], ["Rb", "4i", 0, 0.5, 0.2624], ["Li", "1b", 0, 0, 0.5], ["O", "2g", 0, 0, 0.3127], ["Te", "1c", 0.5, 0.5, 0]], "relaxed_in": "r²SCAN+rVV10", "starting_structure": "a calculated one from the Alexandria database"}, "values": {"host_band_gap_eV": 1.95, "stable_charges": [1, 0], "transition_levels": [{"charges": "+1/0", "above_valence_band_eV": 1.65, "below_conduction_band_eV": 0.31}]}, "ground_state": {"method": "r²SCAN+rVV10", "program": "our DFT code", "energy_above_hull_meV_per_atom": 41, "magnetic_order": "none"}, "notes_on_the_results": {"notes": ["VASP then ran HSE06 on two of the defect's structures and on the perfect cell, with the atoms held. Those are the states that were stable in r²SCAN or might become so, and the hybrid hasn't tested any other charge. The valence-band top is the perfect cell's highest level, moved by r²SCAN's step from its k-point to the true top, and the gap of 2.0 eV is HSE06's by our DFT code. These values leave out spin–orbit coupling, which hardly changes the ground state's gap.", "As the Fermi level rises through the gap, the defect's charge goes from +1 to 0. (+1/0) lies 1.65 eV above the valence-band top and 0.31 eV below the conduction-band bottom. No negative state was found to be stable in the gap.", "Counting from the valence-band top, the study from r²SCAN+rVV10's energies, in the same gap, has (+1/0) at 1.55 eV. Not all of that study's levels are settled.", "At a charge of +1, it has 5 Rb at 2.86 to 2.94 Å, where Te had 12 Rb at 3.71 to 3.92 Å (of which 7 Rb are now 4.21 to 5.32 Å away), and lies 1.2 Å off the site. At a charge of 0, with one unpaired electron and 50% of the atoms' spin on four Rb, it has 4 Rb at 2.71 Å, where Te had 12 Rb at 3.71 to 3.92 Å (of which 8 Rb are now 4.51 to 5.50 Å away), and lies 2.1 Å off the site.", "At a charge of −1 the extra electrons spread widely from each of the search's usual starting structures that settled in PBEsol, whose conduction band lies too low. So three distorted starting structures were relaxed again at a k-point where that band lies 0.52 eV higher. None gave a settled structure with those electrons localised in the gap. A DX centre isn't ruled out.", "At a charge of 0 it has moved so far that it is really an interstitial beside a vacancy. Only the nearest neighbours are listed, so longer bonds may be left out."], "on_the_method": {"known_error": "Twenty donors' levels were 0.13 eV from measured ones on average, but the eight deeper than 0.1 eV were 0.3 off and the worst 1.2."}}, "run_times": {"this_property": ["Our DFT code, r²SCAN single point, 2 runs (9 atoms): 4 s (36 k-points) and 12 s (128 k-points) on 4 vCPUs.", "Our DFT code, r²SCAN single point with band energies, 3 runs (9 atoms): from 4 s (36 k-points, bands at 13 k-points) to 14 s (64 k-points, bands at 4 k-points) on 4 vCPUs, summing to 32 s.", "Our DFT code, HSE06 single point with band energies (9 atoms, 75 k-points, bands at 1 k-point): 70 s on 16 vCPUs (Intel Xeon).", "Our DFT code, r²SCAN DFPT Γ-point phonons, permittivity and Born charges with their ground state (9 atoms, 72 k-points, further k-points of its own for the field's response): 58 s on 16 vCPUs (AMD EPYC).", "pydefect, finite-size charge corrections, 10 runs: 1 to 2 s each on 4 vCPUs (AMD EPYC), summing to 19 s.", "Its runs, timed or not, include those on the perfect crystal, and the semilocal search for the defect's structures."]}}